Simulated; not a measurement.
{"material": "amorphous As₂₇In₁₀Se₆₃", "family": "selector and phase-change alloys", "design": {"base": "Se", "second": "As", "second_percent": 27, "third": "In", "third_percent": 10, "fourth": null, "fourth_percent": 0}, "nominal_atomic_percent": {"As": 27.0, "In": 10.0, "Se": 63.0}, "method": "One cell of this glass, which learned potentials quenched from the melt and DFT then relaxed. One cell's values scatter about the glass's. The melts were cooled under a load, which was chosen to bring six trial glasses near their measured densities. So fast a quench leaves more disorder than a real glass has, and the composition may really crystallise or unmix. VASP then calculated the cells in r²SCAN+rVV10 at one k-point, without spin. A cell counts as relaxed if no force is over 0.15 eV/Å. A learned potential proposes how the ions follow a strain or a field, and directions in which it slides are pinned. That can leave one cell's modulus a fifth too high. The moduli are Voigt's averages, an upper bound. Neighbours are counted within 0.4 Å of the sum of their covalent radii but not across four-membered rings, and their means are over the atoms. The mean bond length averages each kind of bond's median. The formation energy is from the elements' crystals and molecules, whose runs had their own cutoff and k-meshes, with no correction. The electrons' responses are plain r²SCAN's. The spectrum is of independent electrons on a finer mesh, with the empty bands raised by HSE06's shift. Tauc's line is fitted where α is 100,000 to 400,000 per cm. The index is at 1550 nm, from that spectrum alone. The index leaves out the defects' absorption, below the Tauc gap or under 0.25 eV in r²SCAN. A nearly gapless cell's index can be a fifth from the others'.", "check_against_measurements": {"summary": "Against measurements on chalcogenide films and glasses, this method's mean error, and its root-mean-square error in a change, were: density 3% low and 4% (32 cases, and 1 with no value); Young's modulus 14% low and 20% (32 cases); index 7% high and 11% (18 cases); dielectric constant κ 4% high and 24% (8 cases, and 2 with no value); Tauc gap 22% low and 29% (27 cases). Over amorphous materials of all sorts, they were 1% high and 2% for 50 bond lengths, and 1% high and 13% for 53 coordination numbers. Between like materials the Tauc gap did no better than predicting no change. There were too few cases to judge dielectric constant κ. No formation energy or thermal conductivity was compared.", "properties": {"density": {"bar": "met", "least_change_taken_as_resolved": "10%"}, "Young's modulus": {"bar": "missed, with an error in a change of 20%, against a bar of 13% and 44% for predicting no change", "least_change_taken_as_resolved": "22%"}, "refractive index": {"bar": "missed, with an error in a change of 11%, against a bar of 3.5% and 22% for predicting no change", "least_change_taken_as_resolved": "13%"}, "mean bond length": {"bar": "missed, with an error in a change of 2.7% among films, against a bar of 2% and 22% for predicting no change", "least_change_taken_as_resolved": "4%"}, "mean coordination number": {"bar": "missed, with an error in a change of 13% (15% among films), against a bar of 10% and 69% for predicting no change", "least_change_taken_as_resolved": "17%"}}, "failed": {"Tauc gap, between like materials": "an error in a change of 29%, against a bar of 9% and 24% for predicting no change"}}, "atoms_in_the_cell": {"As": 26, "In": 10, "Se": 61}, "density_g_per_cm3": 4.738, "youngs_modulus_gpa": 18.815, "mean_coordination": 2.66, "mean_bond_length_angstrom": 2.508, "formation_energy_ev_per_atom": -0.143, "bulk_modulus_gpa": 16.206, "shear_modulus_gpa": 7.2, "failures": [], "structure_from_the_learned_potential": {"cubic_cell_side_angstrom": 14.207, "positions_angstrom": {"As": [[4.559, 1.958, 9.866], [6.165, 7.612, 8.516], [5.512, 7.325, 12.171], [12.28, 4.813, 13.962], [0.969, 1.875, 8.92], [8.729, 0.57, 13.077], [6.419, 1.864, 6.861], [9.424, 10.67, 4.878], [9.657, 14.193, 3.978], [0.844, 9.641, 2.454], [10.814, 8.846, 13.045], [4.696, 12.141, 0.111], [10.925, 4.019, 3.507], [8.727, 12.751, 10.474], [3.718, 8.984, 12.67], [4.081, 7.854, 4.416], [5.266, 5.828, 6.873], [1.809, 10.253, 6.985], [12.284, 6.119, 6.437], [12.448, 0.949, 11.462], [8.835, 13.363, 8.018], [8.96, 5.778, 7.458], [2.121, 4.343, 0.962], [8.771, 9.676, 8.897], [9.808, 2.123, 6.312], [0.313, 5.231, 10.745]], "In": [[12.602, 11.597, 12.056], [13.737, 6.445, 2.161], [7.595, 9.614, 0.782], [2.988, 0.842, 1.918], [3.389, 11.614, 3.919], [1.159, 12.353, 9.79], [11.299, 11.364, 2.08], [13.733, 1.779, 0.906], [3.359, 0.833, 6.004], [0.104, 8.716, 10.5]], "Se": [[11.587, 11.629, 4.704], [11.593, 9.355, 10.768], [9.502, 9.425, 2.609], [11.335, 2.736, 0.526], [7.003, 14.042, 11.529], [0.282, 7.92, 4.285], [3.206, 8.535, 10.316], [10.843, 0.45, 7.712], [6.467, 3.091, 8.945], [2.947, 11.105, 1.367], [12.465, 13.216, 10.0], [12.219, 4.296, 10.64], [9.995, 1.401, 11.219], [6.815, 12.128, 1.11], [1.805, 0.497, 10.696], [7.637, 2.546, 14.006], [4.6, 3.435, 11.965], [10.146, 11.349, 7.77], [10.457, 11.212, 13.521], [4.918, 11.03, 12.218], [0.967, 0.57, 6.881], [5.179, 14.169, 7.67], [0.331, 6.682, 8.821], [0.373, 4.053, 2.672], [4.47, 13.946, 3.849], [11.338, 6.431, 1.279], [10.435, 13.783, 1.767], [9.848, 3.653, 8.186], [11.9, 2.544, 5.176], [3.197, 6.975, 6.553], [10.873, 5.464, 12.13], [2.916, 3.3, 8.731], [6.892, 3.817, 12.196], [4.775, 2.986, 5.504], [5.599, 6.276, 0.132], [7.986, 1.544, 3.015], [1.624, 7.728, 1.272], [0.613, 0.241, 2.634], [5.353, 8.299, 1.305], [1.126, 11.745, 5.205], [3.917, 3.26, 2.071], [8.471, 8.371, 12.833], [13.233, 10.013, 1.027], [8.541, 3.655, 3.882], [3.773, 6.221, 10.86], [13.997, 10.586, 8.295], [12.8, 13.943, 13.455], [10.535, 6.099, 4.73], [7.59, 8.791, 6.978], [10.897, 7.039, 8.166], [0.216, 6.854, 12.444], [4.081, 0.11, 13.818], [7.871, 6.308, 9.596], [7.05, 11.175, 9.623], [5.005, 9.962, 5.054], [0.895, 10.832, 11.994], [3.259, 11.526, 8.404], [6.124, 6.589, 4.757], [7.958, 12.537, 4.476], [12.829, 8.411, 5.892], [1.365, 2.762, 13.52]]}}, "structure_relaxed_by_dft": {"cubic_cell_side_angstrom": 14.05, "positions_angstrom": {"As": [[4.48, 1.974, 9.764], [6.056, 7.192, 8.493], [5.484, 7.09, 12.148], [11.926, 4.815, 13.856], [0.907, 2.083, 8.857], [8.573, 0.431, 12.821], [6.562, 1.901, 6.82], [9.368, 10.442, 4.811], [9.542, 14.0, 3.957], [0.825, 9.631, 2.455], [10.682, 8.723, 12.81], [4.69, 12.076, 0.094], [10.813, 4.033, 3.423], [8.485, 12.51, 10.246], [3.748, 8.812, 12.62], [4.05, 7.865, 4.246], [5.283, 5.407, 6.258], [1.978, 10.192, 6.943], [12.253, 6.122, 6.48], [12.291, 1.019, 11.321], [8.804, 12.959, 7.689], [8.968, 5.564, 7.31], [1.946, 4.383, 1.02], [8.696, 9.301, 8.84], [9.791, 1.997, 6.144], [0.297, 5.237, 10.749]], "In": [[12.542, 11.51, 11.897], [13.455, 6.523, 2.197], [7.508, 9.613, 0.704], [2.719, 0.925, 1.771], [3.527, 11.619, 3.929], [1.275, 12.386, 9.677], [11.172, 11.265, 1.988], [13.323, 1.834, 1.138], [3.281, 0.822, 6.036], [0.321, 8.718, 10.364]], "Se": [[11.492, 11.49, 4.628], [11.584, 9.268, 10.582], [9.406, 9.275, 2.562], [10.929, 2.777, 0.652], [6.788, 13.831, 11.269], [0.21, 7.973, 4.336], [3.297, 8.387, 10.208], [10.826, 0.168, 7.405], [6.357, 3.21, 8.804], [3.008, 11.024, 1.408], [12.456, 13.15, 9.824], [12.083, 4.232, 10.667], [9.835, 1.461, 11.06], [6.836, 12.188, 1.045], [1.791, 0.75, 10.652], [7.384, 2.278, 13.917], [4.452, 3.372, 11.849], [10.146, 10.974, 7.777], [10.314, 11.09, 13.27], [4.987, 10.833, 12.124], [0.88, 0.582, 6.945], [5.282, 14.003, 7.484], [0.38, 6.584, 8.75], [0.2, 4.103, 2.779], [4.394, 0.018, 3.752], [11.041, 6.524, 1.293], [10.172, 13.635, 1.688], [9.977, 3.47, 8.053], [11.846, 2.422, 4.937], [3.214, 6.571, 6.247], [10.576, 5.455, 11.968], [2.947, 3.323, 8.472], [6.749, 3.744, 12.23], [4.962, 3.061, 5.294], [5.582, 6.19, 0.339], [7.798, 1.503, 3.089], [1.628, 7.654, 1.377], [0.444, 0.21, 2.744], [5.236, 8.337, 1.277], [1.261, 11.732, 5.215], [3.766, 3.317, 2.067], [8.297, 8.36, 12.546], [13.123, 9.955, 0.913], [8.436, 3.615, 3.903], [3.698, 6.035, 10.808], [13.987, 10.526, 8.229], [12.726, 13.872, 13.313], [10.353, 6.022, 4.885], [7.438, 8.359, 6.922], [10.77, 6.88, 8.232], [0.085, 6.912, 12.38], [3.881, 0.111, 13.557], [7.796, 6.098, 9.599], [6.93, 10.855, 9.414], [5.038, 9.882, 5.126], [1.045, 10.872, 11.898], [3.41, 11.504, 8.358], [6.041, 6.463, 4.221], [7.854, 12.308, 4.496], [12.564, 8.438, 5.941], [1.209, 2.659, 13.568]]}}, "run_times": ["melt and quench on a learned NEP in LAMMPS, and an anneal on PET-MAD-S 1.6, 6 runs (97 to 103 atoms): 889 to 1,344 s each on 4 vCPUs (AMD EPYC, Intel Xeon).", "r²SCAN+rVV10 relaxation in VASP, 6 runs (97 to 103 atoms): 515 to 2,777 s each on 16 vCPUs (AMD EPYC).", "r²SCAN response to a field in VASP, 3 runs (97 to 103 atoms): 1,699 to 2,008 s each on 16 vCPUs (AMD EPYC, Intel Xeon).", "r²SCAN+rVV10 force constants in VASP, 3 runs (97 to 103 atoms): 573 to 875 s each on 16 vCPUs (AMD EPYC, Intel Xeon).", "r²SCAN+rVV10 elastic constants in VASP, 5 runs (97 to 103 atoms): 676 to 1,452 s each on 16 vCPUs (AMD EPYC).", "HSE06 levels in VASP, 4 runs (97 to 103 atoms): 221 to 1,450 s each on 16 vCPUs (AMD EPYC).", "r²SCAN optical spectrum in VASP, 4 runs (97 to 103 atoms): 505 to 923 s each on 16 vCPUs (AMD EPYC, Intel Xeon).", "r²SCAN response to a field in VASP, with no result: 93 s on 16 vCPUs (Intel Xeon).", "r²SCAN+rVV10 elastic constants in VASP, with no result: 948 s on 16 vCPUs (Intel Xeon)."]}